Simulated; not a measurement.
{"formula": "SrBiMn2O6", "space_group": "I4mm", "property": "optical response and colour of a metal", "method": {"name": "r²SCAN+U (U = 1.7 eV on Mn)", "program": "dft", "known_error": "In our tests on 21 metals, its reflectance near 633 nm missed the measured one by 4 percentage points in the median, but by 19 to 28 in copper, TiN and AuAl₂, and in an earlier test by 38 in VN."}, "notes": ["The spectrum is that of independent particles, without local fields or spin–orbit coupling. The free electrons' damping isn't calculated, but taken as 0.1 eV. The transitions between bands are smeared by 0.1 eV, and their lifetimes, which would smooth peaks and dips, are left out.", "A reflectance is a flat surface's at normal incidence, and the colour is that of its mirror reflection in daylight. They and ε are means over polarisations. The film is free-standing and has that mean ε, and the sunlight is AM1.5G. The sphere is far smaller than the wavelength, and a value for a range is a mean over photon energy. The dip is the lowest clear local minimum from 390 to 750 nm, and its place is only rough.", "These are the figures of the magnetic order that is given, and can change much with that order. The plasma energy and colour can be far off if the moments are false.", "The lowest plasmon is taken as the first energy at which ε₁ rises through zero with an ε₂ under 2, or under 5 if that zero is sharp. The strongest peak of energy loss can lie far higher. Over 8 eV ε₁ often grazes zero, so the plasmon can be many eV wide, and another zero could have counted. Its energy hasn't been tested against measurement.", "The remaining notes are on the crystal's structure and ground state.", "r²SCAN+U can choose the wrong magnetic order, or give one to a crystal that really has none."], "caution": "The crystal's structure or ground state is in some doubt; see the notes after the results.", "values": {"unscreened_plasma_energy_of_free_electrons_eV": 3.39, "least_unscreened_plasma_energy_over_polarisations_eV": 3.3, "polarisation_of_plasmon_and_onset": "none, as they are those of the mean ε", "lowest_plasmon_eV": 11.02, "interband_onset_eV": null, "reflectance_percent": {"450 nm": 12, "550 nm": 11, "633 nm": 22, "650 nm": 22}, "permittivity_at_633_nm": {"ε1": 1.6, "ε2": 3.8}, "dip_in_reflectance": {"wavelength_nm": 520, "reflectance_percent": 9}, "interband_ε2": {"0.5 eV": 3.4, "0.75 eV": 3.3, "1 eV": 3.1, "1.25 eV": 3.0, "1.5 eV": 3.1, "2 eV": 3.5, "3 eV": 1.1, "5 eV": 8.2}, "colour_CIELAB": {"L*": 43, "a*": 18, "b*": 5, "C*": 19}, "sunlight_absorbed_by_an_opaque_piece_percent": 70, "daylight_through_a_10_nm_film_percent": 79, "width_of_hyperbolic_range_eV": 0.0, "absorption_of_a_small_sphere_in_water_um2_per_um3": {"400 to 700 nm": 12, "700 to 1350 nm": 20}, "mean_interband_ε2_from_800_to_2500_nm": 3.1}, "structure": {"cell": {"a": 5.478, "c": 7.803}, "sites": [["Sr", "2a", 0, 0, 0], ["Bi", "2a", 0, 0, 0.4555], ["Mn", "4b", 0, 0.5, 0.2567], ["O", "4b", 0, 0.5, 0.0129], ["O", "8c", 0.238, 0.238, 0.2738]], "relaxed_in": "r²SCAN+U (U = 1.7 eV on Mn)", "starting_structure": "a calculated one from the Materials Project"}, "ground_state": {"method": "r²SCAN+U", "program": "dft", "energy_above_hull_meV_per_atom": 18, "magnetic_order": "ferromagnetic"}, "notes_on_the_results": {"notes": ["The free electrons' plasma energy is 3.39 eV (3.3 across c and 3.6 along c). The mean ε₁ first rises through zero at 1.34 eV, but with an ε₂ of 3.4 that is too damped to count as a plasmon. With such a loss a zero counts only if its width is under a fifth of its energy, and this one's width is 0.70 eV. The lowest zero that is sharp, or has little loss, is the plasmon at 11.02 eV.", "Up to 8 eV, the mean ε₂ of the transitions between bands has local peaks of 3.9 at 1.8 eV and 9.7 at 4.8 eV. It is already over 1 at 0.3 eV, the lowest energy that is looked at, so no onset is given. A clear window, in which it stays under 1 just above the plasmon, is looked for only where the plasmon lies under 5 eV.", "At 633 nm, depending on the polarisation, it reflects 19% across c and 28% along c, a contrast of 9 points.", "Between 0.5 and 5 eV, a small sphere of it in water absorbs with its most prominent peak at 1.10 eV, where its cross-section for each volume is 28 μm² per μm³ and ε is −2.3 + 3.6i for the polarisation that absorbs most. By 5 eV that cross-section has risen further, to 39. The sphere's plasmon needs ε₁ near −3.5 and a small ε₂.", "From 1.31 eV to 1.42 eV, ε₁ is negative for one polarisation and positive for another, and that is the widest of several such stretches. But to count as hyperbolic it has to be larger in size than ε₂ in both, and no such range is 0.05 eV wide. Within that stretch it comes nearest at 1.36 eV, where ε is 0.54 + 3.1i across c and −0.59 + 3.9i along c.", "The remaining notes are on the crystal's structure and ground state.", "The crystal's relaxation began in space group C2 with 10 atoms in the primitive cell, and ended within 0.03 Å of the higher symmetry of space group I4mm.", "Another structure of this formula, one from the Materials Project in space group Cm, lies 7 meV per atom below the crystal.", "The crystal comes out as a metal with its U, which suits insulators: a U favours moments, and an order of charges or orbitals that would open a gap can be missed."]}, "run_times": {"this_property": ["r²SCAN+U single point with independent-particle optics (10 atoms, 9×9×9 k-mesh, 104 bands, k·p interpolation between the k-points, spin-polarised): 98 s on 4 vCPUs (AMD EPYC)."]}}